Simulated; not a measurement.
{"formula": "Sr2Pd4SbAs3", "space_group": "P-4m2", "property": "band gap", "method": {"name": "HSE06, without phonons or spin–orbit coupling, but for the values that name the coupling", "program": "dft", "known_error": "In our tests HSE06 closed several narrow gaps, of up to 0.3 eV, and an optical one of 0.75 eV. A zero can also be false where the real crystal has a lower symmetry."}, "values": {"band_gap_eV": 0.0, "band_gap_with_spin_orbit_eV": 0.0}, "structure": {"cell": {"a": 4.472, "c": 10.411}, "sites": [["Sr", "2g", 0, 0.5, 0.239], ["Pd", "1a", 0, 0, 0], ["Pd", "1b", 0.5, 0.5, 0], ["Pd", "2g", 0, 0.5, 0.6359], ["Sb", "1c", 0.5, 0.5, 0.5], ["As", "1d", 0, 0, 0.5], ["As", "2g", 0, 0.5, 0.8752]], "relaxed_in": "r²SCAN", "starting_structure": "a calculated one from the Alexandria database"}, "ground_state": {"method": "r²SCAN", "program": "dft", "energy_above_hull_meV_per_atom": 40, "band_gap_eV": 0.0, "band_gap_with_spin_orbit_eV": 0.0, "magnetic_order": "none"}, "notes_on_the_results": {"notes": ["When HSE06 is made self-consistent with spin–orbit coupling, there is still no gap."]}, "run_times": {"this_property": ["HSE06 single point with band energies (10 atoms, 72 k-points, bands at 5 k-points): 18 s on 16 vCPUs (AMD EPYC).", "r²SCAN+SOC single point with band energies (10 atoms, 128 k-points, with a search for the band edges over many further k-points): 14 s on 16 vCPUs (AMD EPYC).", "HSE06+SOC single point with band energies (10 atoms, 72 k-points, bands at 1 k-point): 1.8 min on 32 vCPUs (AMD EPYC).", "Together these used 67 vCPU-minutes."]}}